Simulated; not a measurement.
{"formula": "Ba3SrZn2W2O12", "space_group": "R3m", "property": "point defect", "of": {"defect": "Li on Sr's site"}, "method": {"name": "HSE06 supercell at one k-point, with the atoms held where r²SCAN left them after a search in PBEsol, and corrected for its size", "program": "VASP 6.6.1, with our DFT code for the band gap and the permittivities, and pydefect 0.10.1 for the correction"}, "notes": ["Charges from +1 to −1 were calculated, in a supercell of 60 atoms whose images lie 9.9 Å apart. There, at one mean-value k-point, away from Γ, VASP relaxed ten defect structures with PBEsol, and then, with r²SCAN, the best at each charge that the defect held. A relaxation stops, often at its first step in the second functional, once it is predicted to gain under 4 meV more in the first or 8 meV in the second, and that gain is counted. One that runs out of steps may have up to 50 meV left. The size correction (after Kumagai and Oba) uses a static permittivity of 34 to 36 by axis.", "This Li has no valence electron left to give once the defect's charge is −1, so at +1 the further holes are on the host's atoms. Only the nearest neighbours are listed, so longer bonds may be left out.", "In such a compound of W, HSE06's gap may be too wide as well as too narrow, and the levels' depths err with it.", "The remaining notes are on the crystal's structure and ground state.", "In a wide-gap oxide of Ti, V, Nb, Ta, Mo or W, the gap in r²SCAN is typically 0 to 15% below the measured edge of absorption, by our tests."], "caution": "Some of these results are doubtful; see the notes after them.", "structure": {"cell": {"a": 5.716, "c": 27.984}, "sites": [["Ba", "3a", 0, 0, 0], ["Ba", "3a", 0, 0, 0.2499], ["Ba", "3a", 0, 0, 0.4997], ["Sr", "3a", 0, 0, 0.7498], ["Zn", "3a", 0, 0, 0.1246], ["Zn", "3a", 0, 0, 0.6251], ["W", "3a", 0, 0, 0.3756], ["W", "3a", 0, 0, 0.8739], ["O", "9b", 0.1576, 0.8424, 0.8339], ["O", "9b", 0.1599, 0.8401, 0.3362], ["O", "9b", 0.1745, 0.8255, 0.0816], ["O", "9b", 0.1748, 0.8252, 0.5806]], "relaxed_in": "r²SCAN", "starting_structure": "a calculated one from the Materials Project"}, "values": {"host_band_gap_eV": 4.48, "stable_charges": [1, -1], "transition_levels": [{"charges": "+1/-1", "above_valence_band_eV": 0.89, "below_conduction_band_eV": 3.59}]}, "ground_state": {"method": "r²SCAN", "program": "our DFT code", "energy_above_hull_meV_per_atom": 6, "magnetic_order": "none"}, "notes_on_the_results": {"notes": ["VASP then ran HSE06 on three of the defect's structures and on the perfect cell, with the atoms held. Those are the states that were stable in r²SCAN or might become so, and the hybrid hasn't tested any other charge. The valence-band top is the perfect cell's highest level, moved by r²SCAN's step from its k-point to the true top, and the gap of 4.5 eV is HSE06's by our DFT code. These values leave out spin–orbit coupling, which narrows the ground state's gap by 0.09 eV.", "As the Fermi level rises through the gap, the defect's charge goes from +1 to −1. (+1/−1) lies 0.89 eV above the valence-band top and 3.59 eV below the conduction-band bottom. It takes more than one electron at once (negative U), and there the charge 0 lies 0.23 eV higher.", "Counting from the valence-band top, the study from r²SCAN's energies, in the same gap, has (+1/−1) at 0.79 eV.", "At a charge of −1, it has 4 O at 2.13 to 2.17 Å, where Sr had 12 O at 2.83 to 2.86 Å (of which 8 O are now 3.14 to 3.86 Å away), and lies 1.1 Å off the site. At a charge of +1, it has 6 O at 2.07 to 2.89 Å, where Sr had 12 O at 2.83 to 2.86 Å (of which 6 O are now 3.16 to 3.68 Å away), and lies 0.9 Å off the site, and one O atom has moved 1.4 Å towards the defect's site, and two O have formed a bond of 1.50 Å.", "At a charge of +1, HSE06 leaves a force of 0.8 eV/Å, net of any in the perfect cell, on an atom, so that state might gain up to some tenths of an eV by relaxing."], "on_the_method": {"known_error": "Only two deep acceptors' levels were checked, which were 0.06 and 0.13 eV deeper than measured."}}, "run_times": {"this_property": ["Our DFT code, r²SCAN single point (20 atoms, 32 k-points): 15 s on 4 vCPUs (Intel Xeon).", "Our DFT code, HSE06 single point with band energies (20 atoms, 25 k-points, bands at 3 k-points): 63 s on 16 vCPUs (AMD EPYC).", "Our DFT code, r²SCAN single point with band energies (20 atoms, 108 k-points, bands at 4 k-points): 24 s on 4 vCPUs (Intel Xeon).", "Our DFT code, r²SCAN DFPT Γ-point phonons, permittivity and Born charges with their ground state (20 atoms, 32 k-points, further k-points of its own for the field's response): 41 s on 16 vCPUs (AMD EPYC).", "pydefect, finite-size charge corrections, 24 runs: 2 to 3 s each on 4 vCPUs, summing to 54 s.", "Its runs, timed or not, include those on the perfect crystal, and the semilocal search for the defect's structures."]}}